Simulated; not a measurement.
{"formula": "Rb2KAu3As2", "space_group": "R-3m", "property": "refractive index and optical absorption", "method": {"name": "r²SCAN+rVV10 by independent particles, moved to HSE06's gap, without excitons, local fields, phonons or spin–orbit coupling", "program": "dft", "known_error": "In our tests on 54 crystals with direct gaps over 1.2 eV, it missed the refractive index measured below the gap by 3% on average, while Abbe numbers were about a quarter too high, and absorption near the edge was often only half the measured."}, "notes": ["If p, d or f levels of Au form a band edge, spin–orbit coupling mixes them, which can shrink the spread between polarisations.", "The onsets share the error of HSE06's gap. In our tests on 150 semiconductors to which it gave 1 to 4 eV, HSE06 missed the measured gap by 0.3 eV on average, and was up to about 1 eV too narrow in ionic ones.", "Coordinates of k are in the reciprocal axes of the conventional cell.", "The remaining notes are on the crystal's structure and ground state.", "The gap in r²SCAN+rVV10 is typically 20 to 30% too narrow, by our tests.", "With spin–orbit coupling a gap in r²SCAN+rVV10 is usually too narrow, so it needn't be nearer the real one than the gap without."], "caution": "Some of these results are doubtful; see the notes after them.", "structure": {"cell": {"a": 6.237, "c": 20.492}, "sites": [["Rb", "6c", 0, 0, 0.4149], ["K", "3a", 0, 0, 0], ["Au", "9d", 0.5, 0, 0.5], ["As", "6c", 0, 0, 0.2516]], "relaxed_in": "r²SCAN+rVV10", "starting_structure": "a calculated one, made by putting other elements into a structure from the Materials Project or the Crystallography Open Database and relaxing it with the learned potential PET-OMat"}, "values": {"refractive_index_at_long_wavelengths": 2.83, "electronic_permittivity": 8.0, "refractive_index_at_589_nm": 3.59, "refractive_index_at_589_nm_by_polarisation": {"across c": 3.8, "along c": 3.14}, "birefringence_at_long_wavelengths": 0.196, "birefringence_at_589_nm": 0.658, "abbe_number": null, "onset_of_direct_absorption_at_1_per_μm_eV": 1.87, "onset_above_band_gap_eV": 0.19, "onset_of_direct_absorption_at_10_per_μm_eV": 2.29, "direct_absorption_at_589_nm_per_μm": 5.8, "efficiency_of_an_ideal_solar_cell_0.5_μm_thick_by_direct_absorption_percent": 22.3}, "ground_state": {"method": "r²SCAN+rVV10", "program": "dft", "energy_above_hull_meV_per_atom": 27, "magnetic_order": "none"}, "notes_on_the_results": {"notes": ["Every transition is moved up by 0.36 eV, which makes the least direct gap 1.85 eV, as in HSE06. The band gap in HSE06 is 1.67 eV, and without phonons nothing is absorbed between the two.", "The transition across r²SCAN+rVV10's least direct gap, at the zone-boundary point k = (0, 0, 1.5), is allowed: its Kane energy 2|p|²/m is 3.15 eV, as a mean over polarisations (4.7 across c and 0.00 along c). That is summed over the 2 transitions within about 0.03 eV of the lowest.", "Some polarisation reaches 1 per μm at 1.86 eV, and at 2.43 eV all of them do, a spread of 0.58 eV. By axis, it is first reached at 1.86 eV across c and 2.43 eV along c.", "Up to 9 eV, the mean ε₂, smoothed by 0.1 eV, has peaks of 12 at 2.9 eV and 11 at 4.0 eV.", "Light of 589 nm lies above the direct gap, so the index there is the real part of a complex one, which we haven't tested and which can change fast with the wavelength. The mean index rises by 0.2904 from 656 to 486 nm, for an Abbe number of 8.9, which doesn't count, since the crystal absorbs at or near those wavelengths.", "Sunlight (AM1.5G) offers 23.3 mA/cm² above the band gap of 1.67 eV, of which a film 500 nm thick on a mirror, with no reflection at its front, absorbs 17.7 by direct transitions. With only the radiative loss of a perfect absorber with that gap, a film's efficiency would be 22.3%.", "Spin–orbit coupling, which is left out, narrows the least direct gap by 0.25 eV, and may move the onsets by as much. The absorption at 589 nm could then be much stronger."]}, "run_times": {"this_property": ["HSE06 single point with band energies (8 atoms, 108 k-points, bands at 3 k-points): 77 s on 16 vCPUs (Intel Xeon).", "r²SCAN+rVV10 single point with independent-particle optics (8 atoms, 108 k-points, 99 bands, k·p interpolation between the k-points): 70 s on 4 vCPUs (Intel Xeon).", "r²SCAN+rVV10 single point with independent-particle optics (8 atoms, 108 k-points, 1 k-point for the optics, 14 empty bands): 44 s on 4 vCPUs (Intel Xeon).", "Together these used 28 vCPU-minutes."]}}